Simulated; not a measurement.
{"formula": "NaPdH2", "space_group": "P4/mmm", "property": "Bader charges", "method": {"name": "r²SCAN, with Bader's analysis of the density", "program": "our DFT code", "known_error": "In our tests on over 100 crystals, our DFT code's and VASP's mean charges of an element differed by 0.01 e in the median, and by about 0.3 e at most, in perchlorates, where our DFT code's match a calculation with all the electrons."}, "notes": ["A Bader charge is not an oxidation state: in a salt it's usually smaller, and in an alloy it also counts how the atoms share the space.", "Our own script averages the atoms' charges, and gives any maximum of the density on a bond between two like atoms of a non-metal or metalloid to those atoms.", "Electrons between the atoms, as in an electride, count as an atom's unless the density has a maximum there."], "structure": {"cell": {"a": 3.549, "c": 3.427}, "sites": [["Na", "1a", 0, 0, 0], ["Pd", "1d", 0.5, 0.5, 0.5], ["H", "2e", 0, 0.5, 0.5]], "relaxed_in": "r²SCAN", "starting_structure": "a calculated one, made by putting other elements into a structure from the Materials Project or the Crystallography Open Database and relaxing it with the learned potential PET-OMat"}, "values": {"mean_charges_e": {"Na": 0.83, "Pd": -0.22, "H": -0.31}, "mean_basin_volumes_Å3": {"Na": 8.2, "Pd": 22.5, "H": 6.2}}, "ground_state": {"method": "r²SCAN", "program": "our DFT code", "energy_above_hull_meV_per_atom": 0, "magnetic_order": "none"}, "run_times": {"this_property": ["Our DFT code, r²SCAN single point with Bader charges (4 atoms, 4,732 k-points): 6 s on 4 vCPUs (AMD EPYC)."]}}